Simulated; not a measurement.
{"formula": "TlBSe3", "space_group": "Cc", "property": "lattice thermal conductivity", "of": {"temperature_K": 600}, "method": {"name": "the phonons' Boltzmann equation with three-phonon, four-phonon and isotope scattering, and wave-like tunnelling between branches, on forces from r²SCAN", "program": "The DFT code, phono3py 4.13 and FourPhonon 1.3, with our own scripts for the force constants", "known_error": "In our tests near 300 K, some in PBEsol, crystals that were too anharmonic for this method or had imaginary modes came out at 0.3 to 4 times the measured value."}, "notes": ["An element's sites are numbered in the order in which the structure lists them.", "Wavevectors q are in the reciprocal axes of the conventional cell.", "The vibrations are calculated without spin–orbit coupling, which can shift them with such heavy atoms."], "caution": "Some of these results are doubtful; see the notes after them.", "structure": {"cell": {"a": 7.366, "b": 12.324, "c": 6.207, "beta": 116.77}, "sites": [["Tl", "4a", 0, 0.169, 0], ["B", "4a", 0.0341, 0.4774, 0.5981], ["Se", "4a", 0.208, 0.4481, 0.9583], ["Se", "4a", 0.2748, 0.066, 0.5415], ["Se", "4a", 0.4214, 0.1643, 0.9096]], "relaxed_in": "r²SCAN", "starting_structure": "a measured one from the Crystallography Open Database"}, "values": {"conductivity_W_per_m_K": null}, "ground_state": {"method": "r²SCAN", "program": "dft", "energy_above_hull_meV_per_atom": 5, "magnetic_order": "none"}, "notes_on_the_results": {"notes": ["The conductivity isn't settled, since at 600 K the calculated widths of its phonons are on average 26.1% of their frequencies, counting none as over 100%, and we trust this perturbation theory only up to 8%. Without four-phonon scattering, whose calculated rates are unsure once they are so high, the mean width would be 12.1%. The fitted force constants give no imaginary phonon.", "The solution itself came to 0.24 W/(m K), as a mean over directions. That and the figures below may be far off, and count as no values. In our tests, crystals that were too anharmonic mostly came out at 0.4 to 0.9 times their measured conductivities, but CuI at 4 times. The force constants were fitted to the forces in 142 randomly displaced supercells, with Born charges found by perturbation theory with r²SCAN.", "By direction, the solution came to 0.19 W/(m K) along a, 0.15 along b and 0.42 along c, and its principal values are 0.15, 0.15 and 0.42. The lowest lies 3° from the normal to b and c.", "The heat capacity is 1.58 MJ/(m³ K). In displacements as large as classical thermal motion's, the cubic forces are 25% of the harmonic ones. The strongest bonds set that figure, which says little of a loosely held atom. Over all the modes, most of which carry little heat, the phonons' widths are on average 26.1% of their frequencies, and would be 12.1% without four-phonon scattering. Four-phonon collisions make 40% of the scattering of those that carry the heat.", "Half of the heat is carried by phonons below 112 cm⁻¹, and nine tenths below 227, in a spectrum that reaches 658 and whose widest gap runs from 272 to 542. Half is carried by free paths of over 0.68 nm, in modes that hold 4.6% of the heat capacity. Half is carried by phonons that are faster than 0.96 km/s, and half by those that live longer than 0.87 ps. These medians follow whichever modes still carry the heat, so more scattering can raise them. Those figures are of the mean over directions. In the worst one, half of the heat is carried by modes that hold 0.79% of the heat capacity, and the carriers' velocities have a median component that way of 0.54 km/s, and their lifetimes a median of 0.79 ps. In the best, those are 3.7%, 0.95 km/s and 0.86 ps.", "By frequency, in steps of 100 cm⁻¹ from zero, the shares of the heat are 42, 46, 5, 0, 0 and 5%, with 1% above 600. By branch, counted from the lowest at each wavevector, the first 6 carry 7, 12, 8, 3, 2 and 2%, and the other 24 together 67%.", "These are the 8 modes with the largest shares of the heat on this mesh of 990 wavevectors, each with its number of equivalent wavevectors, its frequency, speed and lifetime, and their joint share: branch 3 at q = (0, 1/5, 0), ×2, 11 cm⁻¹, 1.9 km/s, 4.8 ps, 1.5%; branch 2 at q = (1/9, 0, 0), ×2, 8 cm⁻¹, 2.0 km/s, 4.4 ps, 1.5%; branch 3 at q = (1/9, 0, −1/11), ×2, 17 cm⁻¹, 2.9 km/s, 1.9 ps, 1.3%; branch 2 at q = (1/9, 0, −1/11), ×2, 10 cm⁻¹, 1.7 km/s, 4.7 ps, 1.1%; branch 2 at q = (1/9, 1/5, 0), ×4, 10 cm⁻¹, 1.7 km/s, 2.4 ps, 1.0%; branch 3 at q = (1/9, 1/5, −1/11), ×4, 19 cm⁻¹, 2.2 km/s, 1.3 ps, 0.9%; branch 2 at q = (1/9, 1/5, −1/11), ×4, 13 cm⁻¹, 1.5 km/s, 2.8 ps, 0.9%; branch 3 at q = (0, 0, 1/11), ×2, 19 cm⁻¹, 3.0 km/s, 1.3 ps, 0.9%. The modes nearest Γ also stand for the longer waves that the mesh misses, so their shares, and those of the lowest frequencies, depend on the mesh. The four-phonon rates are sampled at random, so the lifetime and share of a mode that is scattered mostly that way can be far off.", "It would be 28% higher without four-phonon scattering, 2% higher with one isotope of each element, and the same by relaxation times, which treat every collision as resisting the flow. Tunnelling between modes gives 69% of it, or 0.17 W/(m K), which is left out of the shares of the heat above. In grains of 100 nm, whose walls scatter every phonon, it is 0.24 W/(m K), or 100% as much. That includes 0.17 W/(m K) of tunnelling, which was calculated again with the walls' scattering added to the modes' widths. Of the heat in those grains, tunnelling aside, half is carried below 112 cm⁻¹ and nine tenths below 227, and the lowest three branches carry 26%. With tunnelling, the conductivity within such a grain is 0.19 W/(m K) along a, 0.15 along b and 0.42 along c. Tunnelling isn't calculated again for the mean values without four-phonon scattering and with one isotope of each element, but is held at 0.17 W/(m K).", "By the fitted force constants, the lowest optical mode at Γ is 26 cm⁻¹, with 76% of its kinetic energy on Tl and 23% on Se (11% on Se1); and the lowest mode of the waves that double the cell, at q = (1/2, 1/2, 0), is 13 cm⁻¹, with 64% of its kinetic energy on Tl and 36% on Se (17% on Se3 and 15% on Se1). Under 40 cm⁻¹ the fit can be off by tens of cm⁻¹, and can hide a weak instability. A mode can be low because its atoms are heavy, so these shares needn't show which atom is held most loosely.", "At 600 K its phonons are strongly damped. Heat then also shifts their frequencies, which is left out, and can change the value by a third or more.", "In its harmonic spectrum, by frozen waves, a mode at Γ or on the zone's boundary is too soft, beside the calculation's noise, to be sure of its frequency or that it's real.", "The remaining notes are on the crystal's structure and ground state.", "An estimate puts this formula's other structure higher. It rests on a stored DFT result in the DFT code's r²SCAN+rVV10, shifted by a fit to the scale of the DFT code's r²SCAN. Only the shift depends on a structure that a learned potential relaxed.", "Without spin–orbit coupling, a narrow gap in r²SCAN of a compound of Sb, Te, Hg or Tl can be too wide as well as too narrow."]}, "run_times": {"this_property": ["Drawing of randomly displaced supercells: 1 s on 4 vCPUs (AMD EPYC).", "r²SCAN single point, 42 runs: from 19 s (30 atoms, 2×2×2 k-mesh) to 36 s (30 atoms, 12 k-points) on 4 vCPUs (AMD EPYC), summing to 18 min.", "r²SCAN single point, 104 runs: from 7 s (40 atoms, 2×2×2 k-mesh) to 25 s (50 atoms, 16 k-points) on 16 vCPUs (AMD EPYC), summing to 25 min.", "r²SCAN DFPT permittivity and Born charges with their ground state (10 atoms, 60 k-points, further k-points of its own for the field's response): 38 s on 16 vCPUs (AMD EPYC).", "phono3py and FourPhonon, phonon Boltzmann transport with three-phonon scattering and randomly sampled four-phonon processes, after a fit of force constants to given forces (10 atoms, 990 three-phonon q-points): 6.2 min on 16 vCPUs (AMD EPYC).", "Together these used 9.8 vCPU-hours."]}}